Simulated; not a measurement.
{"formula": "CoBe3", "space_group": "I4/mmm", "property": "electric field gradients and quadrupole couplings", "method": {"name": "r²SCAN", "program": "dft", "known_error": "In our tests on 74 crystals, none a known magnet or with a U, 83 quadrupole couplings lay typically 10% from the measured ones, but small ones can be far off, and in four salts with nearly degenerate d orbitals Fe's Mössbauer splittings were mostly 1.6 to 3 times too large."}, "notes": ["The gradients are for atoms at rest. Vzz is the tensor's principal value of largest size. A coupling is the size of eQVzz/h, for the isotope's tabulated quadrupole moment Q (Stone, IAEA, INDC(NDS)-0833, 2021). A site's number counts its element's sites in the structure's order.", "The gradients are those of the magnetic state, whose order, uneven filling of the orbitals or slight distortion can give a site a gradient or an asymmetry that the structure's symmetry forbids. Where it makes a site's atoms differ, the largest is given. An NQR line leaves out the hyperfine field of that order, which would split it.", "The remaining notes are on the crystal's structure and ground state.", "r²SCAN can give a metal moments that are too large, or that the real one lacks, and can choose the wrong order."], "structure": {"cell": {"a": 3.087, "c": 6.984}, "sites": [["Co", "2a", 0, 0, 0], ["Be", "2b", 0, 0, 0.5], ["Be", "4d", 0, 0.5, 0.25]], "relaxed_in": "r²SCAN", "starting_structure": "a calculated one from the Materials Project"}, "values": {"sites": {"Co": {"Vzz_1e21_V_per_m2": -9.26, "asymmetry": 0.0, "Vzz_axis": "along c", "isotope": "59Co", "quadrupole_coupling_size_MHz": 94.0, "highest_NQR_line_MHz": 20.2}, "Be1": {"Vzz_1e21_V_per_m2": 0.38, "asymmetry": 0.0, "isotope": "9Be", "quadrupole_coupling_size_MHz": 0.483, "highest_NQR_line_MHz": 0.241}, "Be2": {"Vzz_1e21_V_per_m2": -0.25, "asymmetry": 0.0, "isotope": "9Be", "quadrupole_coupling_size_MHz": 0.316, "highest_NQR_line_MHz": 0.158}}}, "ground_state": {"method": "r²SCAN", "program": "dft", "energy_above_hull_meV_per_atom": 0, "magnetic_order": "ferromagnetic"}, "notes_on_the_results": {"notes": ["By Löwdin's projections, Co's d orbitals hold 7.80 electrons, and dxy + dx²−y² − (dxz + dyz)/2 − dz² is −0.17, with z along the axis of Vzz. These counts move charge from anions to cations, so they compare only between sites with like neighbours, and to about 0.03 electron. A positive imbalance makes Vzz more positive, but uneven p orbitals, which aren't counted, often outweigh it.", "At Be1 and Be2, a coarser mesh of k-points may change the gradient by up to a quarter, or by 0.04 × 10²¹ V/m² where it is small."]}, "run_times": {"this_property": ["r²SCAN single point with electric field gradients, 2 runs (4 atoms, spin-polarised): 20 s (31,104 k-points) and 22 s (12,348 k-points) on 16 vCPUs.", "r²SCAN single point (4 atoms, 6,912 k-points, spin-polarised): 73 s on 4 vCPUs (Intel Xeon).", "Together these used 16 vCPU-minutes."]}}